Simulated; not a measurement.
{"series": "Nb adatoms on faces of Ag", "what_changes": "the face", "about": "These values are gathered from the members' own records, and the series may have further members that aren't given here. A pair of members is compared in the methods that have both. The methods disagree on it if two put it in opposite orders, each by more than any stated margin, and it's otherwise too close to tell if one is within that margin. Signs are counted likewise. A percentage is null where the mean size is within the margin. Agreement between methods doesn't show that they're right.", "quantities": [{"quantity": "barrier for hopping, in the easiest direction, in eV", "methods_and_checks": ["Plane-wave PAW in the DFT code. Sites and paths were searched on a learned potential that was corrected to each member's first method, and were converged in every semilocal one, while any hybrid's values are single points. A barrier for hopping is the highest saddle on the lowest route that was found from the adatom's lowest site to a copy of it, less that site's energy. On flat faces, mostly of metals, r²SCAN+rVV10's barriers have a median error of 26% against 87 measurements, which misses our mark of 20%."], "members": [{"member": "Ag(100)", "r²SCAN+rVV10": 0.582, "PBEsol": 0.728, "RPBE": 0.591}, {"member": "Ag(110)", "note": "Its own record lists a doubt, and the adatom is only metastable on the surface. A rearranged structure has an adsorption energy of -3.90 eV in r²SCAN+rVV10.", "r²SCAN+rVV10": 0.24, "PBEsol": 0.262, "RPBE": 0.218}, {"member": "Ag(111)", "r²SCAN+rVV10": 0.019, "PBEsol": 0.021, "RPBE": 0.014}], "agreement": {"margin": 0.02, "all methods": {"on_each_member's_sign": {"agree": 2, "disagree": 0, "too_close_to_tell": 1}, "on_each_pair's_order": {"agree": 3, "disagree": 0}}, "PBEsol against r²SCAN+rVV10": {"on_each_member's_sign": {"agree": 2, "disagree": 0, "too_close_to_tell": 1}, "on_each_pair's_order": {"agree": 3, "disagree": 0}, "mean_difference": 0.0567, "mean_absolute_difference_as_percent_of_the_mean_size": 20.2, "mean_absolute_difference_in_changes_between_members_as_percent_of_their_mean_size": 25.6}, "RPBE against r²SCAN+rVV10": {"on_each_member's_sign": {"agree": 2, "disagree": 0, "too_close_to_tell": 1}, "on_each_pair's_order": {"agree": 3, "disagree": 0}, "mean_difference": -0.006, "mean_absolute_difference_as_percent_of_the_mean_size": 4.3, "mean_absolute_difference_in_changes_between_members_as_percent_of_their_mean_size": 5.5}}}, {"quantity": "barrier for exchange with a surface atom, in eV", "methods_and_checks": ["Plane-wave PAW in the DFT code. Sites and paths were searched on a learned potential that was corrected to each member's first method, and were converged in every semilocal one, while any hybrid's values are single points. In an exchange the adatom takes a surface atom's place, and that atom becomes the adatom. On flat faces, mostly of metals, r²SCAN+rVV10's barriers have a median error of 26% against 87 measurements, which misses our mark of 20%."], "members": [{"member": "Ag(100)", "r²SCAN+rVV10": 0.565, "PBEsol": 0.508, "RPBE": 0.349}, {"member": "Ag(110)", "note": "Its own record lists a doubt, and the adatom is only metastable on the surface. A rearranged structure has an adsorption energy of -3.90 eV in r²SCAN+rVV10.", "r²SCAN+rVV10": 0.175, "PBEsol": 0.171, "RPBE": 0.108}], "agreement": {"margin": 0.02, "all methods": {"on_each_member's_sign": {"agree": 2, "disagree": 0}, "on_each_pair's_order": {"agree": 1, "disagree": 0}}, "PBEsol against r²SCAN+rVV10": {"on_each_member's_sign": {"agree": 2, "disagree": 0}, "on_each_pair's_order": {"agree": 1, "disagree": 0}, "mean_difference": -0.0305, "mean_absolute_difference_as_percent_of_the_mean_size": 8.2, "mean_absolute_difference_in_changes_between_members_as_percent_of_their_mean_size": 13.6}, "RPBE against r²SCAN+rVV10": {"on_each_member's_sign": {"agree": 2, "disagree": 0}, "on_each_pair's_order": {"agree": 1, "disagree": 0}, "mean_difference": -0.141, "mean_absolute_difference_as_percent_of_the_mean_size": 38.2, "mean_absolute_difference_in_changes_between_members_as_percent_of_their_mean_size": 38.2}}}, {"quantity": "adsorption energy, in eV", "methods_and_checks": ["Plane-wave PAW in the DFT code. Sites and paths were searched on a learned potential that was corrected to each member's first method, and were converged in every semilocal one, while any hybrid's values are single points. An adsorption energy is from the clean slab and the free atom, and is negative where the atom binds. Against 26 measured adsorption energies of metal atoms, nearly all on metals, r²SCAN+rVV10's median error is 26% (0.53 eV; always guessing the measured median gives 15%), and it binds too strongly in 21. That misses our mark of 10%."], "members": [{"member": "Ag(100)", "r²SCAN+rVV10": -2.851, "PBEsol": -3.475, "RPBE": -2.479}, {"member": "Ag(110)", "note": "Its own record lists a doubt, and the adatom is only metastable on the surface. A rearranged structure has an adsorption energy of -3.90 eV in r²SCAN+rVV10.", "r²SCAN+rVV10": -3.336, "PBEsol": -4.007, "RPBE": -2.86}, {"member": "Ag(111)", "r²SCAN+rVV10": -2.559, "PBEsol": -3.093, "RPBE": -2.148}], "agreement": {"margin": 0.02, "all methods": {"on_each_member's_sign": {"agree": 3, "disagree": 0}, "on_each_pair's_order": {"agree": 3, "disagree": 0}}, "PBEsol against r²SCAN+rVV10": {"on_each_member's_sign": {"agree": 3, "disagree": 0}, "on_each_pair's_order": {"agree": 3, "disagree": 0}, "mean_difference": -0.61, "mean_absolute_difference_as_percent_of_the_mean_size": 20.9, "mean_absolute_difference_in_changes_between_members_as_percent_of_their_mean_size": 17.6}, "RPBE against r²SCAN+rVV10": {"on_each_member's_sign": {"agree": 3, "disagree": 0}, "on_each_pair's_order": {"agree": 3, "disagree": 0}, "mean_difference": 0.42, "mean_absolute_difference_as_percent_of_the_mean_size": 14.4, "mean_absolute_difference_in_changes_between_members_as_percent_of_their_mean_size": 13.4}}}]}